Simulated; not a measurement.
{"formula": "Bi3RhO7", "space_group": "C222_1", "property": "relaxed structure and formation energy", "method": {"name": "r²SCAN", "program": "dft", "known_error": "On oxides and halides in our tests, it missed measured formation enthalpies by 0.07 eV per atom and volumes by 1% on average. Its competing phases and elements may have used any of our builds. Put on one zero, their energies agreed within 0.13 meV per atom in nine of ten, but about one magnetic run in fifty ended in another state."}, "notes": ["A learned potential took the relaxation's first steps, and DFT finished it. No distortion of lower symmetry was looked for, except any that an order of spins or orbitals brings, so the crystal may be unstable against one.", "The values with spin–orbit coupling rest on a further run, with no atom moved. All the others leave it out. In our tests on four compounds of Pb, formation energies lay 0.12 eV per atom below measured enthalpies on average without the coupling, and 0.03 below with it.", "The hull is built from a list of measured and predicted phases of these elements, in the same method. Most of those were relaxed by a learned potential and then loosely by DFT, which in a few left the potential's cell as it was.", "In our tests the cohesive energies of 22 transition metals missed by 0.4 eV per atom on average, and a compound carries its elements' errors in proportion.", "Without spin–orbit coupling, which lowers free atoms of Tl, Pb, Bi and Po, the cohesive energy is too high.", "The states at the Fermi level are averaged over about 0.1 eV.", "A label such as Bi1 counts that element's sites, in the structure's order.", "The formation energy is relative to rhombohedral Bi, fcc Rh and O₂ molecules.", "Our list of phases has no other structure of this formula, so none was compared."], "values": {"formation_energy_eV_per_atom": -1.12, "energy_above_hull_meV_per_atom": 44, "cohesive_energy_eV_per_atom": 4.04, "band_gap_eV": 0.0, "states_at_fermi_level_per_eV_per_atom": 0.46, "unenhanced_sommerfeld_coefficient_mJ_per_K2_per_mol_of_atoms": 1.09, "density_g_per_cm3": 9.23, "volume_Å3_per_atom": 13.76, "magnetic_order": "none", "formation_energy_with_spin_orbit_eV_per_atom": -0.987, "band_gap_with_spin_orbit_eV": 0.0, "states_at_fermi_level_with_spin_orbit_per_eV_per_atom": 0.44, "dimensions_of_bonding": 3, "is_polar": false, "nearest_neighbours_Å": {"Rh–O": 1.98, "Bi–O": 2.23}, "neighbours": {"Bi1": "8 O (6 at 2.38 to 2.49 and 2 at 2.96 Å)", "Bi2": "7 O at 2.23 to 2.53 Å", "Rh": "6 O (2 at 1.98, 2 at 1.99 and 2 at 2.02 Å) [RhO₆ octahedron, angles 81 to 97°]", "O1 and O3": "4 Bi at 2.23 to 2.40 Å", "O2": "2 Rh at 1.98 Å (140° apart) and 2 Bi at 2.53 Å", "O4": "1 Rh at 1.99 Å and 3 Bi (1 at 2.30, 1 at 2.36 and 1 at 2.96 Å)", "O5": "1 Rh at 2.02 Å and 3 Bi (1 at 2.27, 1 at 2.44 and 1 at 2.49 Å)"}, "shortest_distances_of_other_pairs_Å": {"Bi–Rh": 3.54, "Bi–Bi": 3.6, "Rh–Rh": 3.73}, "lowest_mixture_of_other_formulas": [{"formula": "Bi3Rh3O11", "space_group": "Pn-3", "share_of_atoms": 0.515, "formation_energy_eV_per_atom": -1.107, "structure_is_by_analogy": true}, {"formula": "Bi4O7", "space_group": "P-1", "share_of_atoms": 0.333, "formation_energy_eV_per_atom": -1.197, "structure_is_from": "the Materials Project"}, {"formula": "Bi2O3", "space_group": "P2_1/c", "share_of_atoms": 0.151, "formation_energy_eV_per_atom": -1.284, "structure_is_from": "the Materials Project"}], "energy_above_that_mixture_meV_per_atom": 44}, "structure": {"cell": {"a": 7.725, "b": 10.521, "c": 7.452}, "sites": [["Bi", "4a", 0.0268, 0, 0], ["Bi", "8c", 0.233, 0.2676, 0.7556], ["Rh", "4a", 0.4998, 0, 0], ["O", "4b", 0, 0.14, 0.25], ["O", "4b", 0, 0.5638, 0.25], ["O", "4b", 0, 0.8578, 0.25], ["O", "8c", 0.1876, 0.3721, 0.0326], ["O", "8c", 0.1991, 0.3775, 0.4696]], "relaxed_in": "r²SCAN", "before_relaxation": {"source": "a calculated one from the Alexandria database", "space_group": "C222_1", "cell": {"a": 7.776, "b": 10.685, "c": 7.541}, "sites": [["Bi", "4a", 0.0201, 0, 0], ["Bi", "8c", 0.2329, 0.2676, 0.7537], ["Rh", "4a", 0.4999, 0, 0], ["O", "4b", 0, 0.1377, 0.25], ["O", "4b", 0, 0.5651, 0.25], ["O", "4b", 0, 0.8591, 0.25], ["O", "8c", 0.1909, 0.3743, 0.0309], ["O", "8c", 0.199, 0.3777, 0.4712]]}}, "notes_on_the_results": {"notes": ["Through its 8 O, Bi1 shares edges with 10 Bi and 2 Rh. Through its 7 O, Bi2 shares edges with 7 Bi and 2 Rh, and corners with 1 Bi and 2 Rh. Through its 6 O, Rh shares edges with 6 Bi, and corners with 4 Bi and 2 Rh (Rh–O–Rh 140°).", "The relaxed crystal is itself among the listed phases, one from Alexandria.", "No lower state came from starting with parallel or opposed spins."]}, "run_times": {"relaxation_and_ground_state": ["The learned potential PET-MAD, first guess at the structure, which DFT may not use (22 atoms): 18 s on 4 vCPUs (AMD EPYC).", "r²SCAN single point, 4 runs (22 atoms): from 29 s (108 k-points, light settings) to 40 s (36 k-points, spin-polarised) on 4 vCPUs (AMD EPYC), summing to 2.3 min.", "r²SCAN single point, 9 runs: from 18 s (22 atoms, 108 k-points, spin-polarised, light settings) to 45 s (44 atoms, 72 k-points, spin-polarised, light settings) on 16 vCPUs (AMD EPYC), summing to 4.4 min.", "r²SCAN relaxation (22 atoms, 128 k-points, 6 steps): 24 s on 16 vCPUs (AMD EPYC).", "r²SCAN single point with band energies (22 atoms, 144 k-points, bands at 140 k-points): 34 s on 16 vCPUs (AMD EPYC).", "r²SCAN single point with density of states (22 atoms, 64 k-points, 512-point k-mesh for the density of states): 24 s on 16 vCPUs (AMD EPYC).", "r²SCAN+SOC single point with density of states (22 atoms, 64 k-points, 512-point k-mesh for the density of states): 89 s on 16 vCPUs (AMD EPYC).", "Together these used 2.1 vCPU-hours."]}}